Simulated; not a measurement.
{"formula": "YPtSb", "space_group": "F-43m", "property": "surface energy and band edges", "of": {"face": "(1 1 0)", "termination": "YPtSb, with YPtSb at 2.33 Å beneath it as cut"}, "method": {"name": "r²SCAN on a slab, with HSE06 for the band edges that are marked so", "program": "dft", "known_error": "In our tests on ten faces, ionisation energies were on average 0.4 eV off in HSE06 and 0.8 in r²SCAN, and up to 1.1 and 1.7 too low (MgO), and seven faces' affinities 0.3 and 0.4 eV off on average, and up to 0.9 and 1.2; the surface energy is untested."}, "notes": ["The band edges given are the crystal's own.", "The surface stress is rough: in our test on one face of a metal, it went from 0.8 to 1.9 N/m with the mesh and the thickness.", "The cut breaks 13.0 Y–Sb (3.29 Å), 6.5 Pt–Sb (2.85 Å) and 6.5 Y–Pt (2.85 Å) bonds per nm², for the two new faces together.", "The slab is bare and stoichiometric. A learned potential (PET-OMat) chose its cut and starting positions, from which r²SCAN relaxed it, with its middle held. A reconstruction may have been missed.", "The remaining notes are on the crystal's structure and ground state.", "The ground state's two gaps alone don't show whether spin–orbit coupling has inverted the bands.", "With spin–orbit coupling a gap in r²SCAN is usually too narrow, unless the bands are inverted, so it needn't be nearer the real one than the gap without."], "caution": "Some of these results are doubtful; see the notes after them.", "values": {"surface_energy_J_per_m2": 1.24, "ionisation_energy_eV": 3.71, "electron_affinity_eV": 3.26, "ionisation_energy_hse06_eV": 3.74, "electron_affinity_hse06_eV": 2.95, "work_function_eV": 3.61, "gap_at_face_eV": 0.0, "tensile_surface_stress_averaged_over_directions_N_per_m": 1.3, "outer_atoms_move_out_from_slab_middle_A": {"Y": -0.02, "Pt": -0.22, "Sb": 0.13}}, "structure": {"cell": {"a": 6.585}, "sites": [["Y", "4a", 0, 0, 0], ["Pt", "4c", 0.25, 0.25, 0.25], ["Sb", "4b", 0.5, 0.5, 0.5]], "relaxed_in": "r²SCAN", "starting_structure": "a measured one from the Crystallography Open Database", "slab": {"atoms": 30, "thickness_A": 23.3, "surface_cell": {"a": 4.66, "b": 6.58, "gamma": 90.0}}}, "ground_state": {"method": "r²SCAN", "program": "dft", "energy_above_hull_meV_per_atom": 0, "magnetic_order": "none"}, "notes_on_the_results": {"notes": ["The face has states of its own at the Fermi level. Moments or a larger reconstruction could open a gap and lower the energy.", "HSE06 was run on a mesh that is coarse for a slab with no gap, so its band edges are less sure.", "The values leave out spin–orbit coupling, which takes the crystal's gap from 0.46 to 0.25 eV, and can move both band edges. If it inverts the bands, the real face may have states that cross the gap.", "The remaining notes are on the crystal's structure and ground state.", "Without spin–orbit coupling, a narrow gap in r²SCAN of a compound of Sb, Te, Hg or Tl can be too wide as well as too narrow."]}, "run_times": {"this_property": ["The learned potential PET-OMat, first guess at the structure, which DFT may not use (3 atoms): 8 s on 4 vCPUs (AMD EPYC).", "The learned potential PET-OMat, screening and relaxations of candidate slabs, 4 runs (at most 128 atoms): from 22 s (1 face) to 65 s (8 faces) on 16 vCPUs (AMD EPYC), summing to 2.5 min.", "r²SCAN relaxation in a fixed cell, 13 runs (cell with vacuum): from 14 s (15 atoms, 25 k-points, 5 steps) to 2.2 min (66 atoms, 9 k-points, 4 steps) on 16 vCPUs (AMD EPYC), summing to 12 min.", "r²SCAN single point, 17 runs: from 24 s (48 atoms, 4 k-points, cell with vacuum) to 4.3 min (66 atoms, 42 k-points, cell with vacuum) on 16 vCPUs (AMD EPYC), summing to 24 min.", "r²SCAN single point, 16 runs: from 9 s (3 atoms, 441 k-points) to 90 s (3 atoms, 3,024 k-points) on 4 vCPUs (AMD EPYC), summing to 11 min.", "r²SCAN single point with band energies, 4 runs (cell with vacuum): from 47 s (21 atoms, 49 k-points, bands at 28 k-points) to 4.7 min (66 atoms, 16 k-points, bands at 17 k-points) on 16 vCPUs (AMD EPYC), summing to 8.9 min.", "r²SCAN single point with band energies, 2 runs (3 atoms, bands at 1 k-point): 4 s (7×7×7 k-mesh) and 6 s (6×6×6 k-mesh) on 4 vCPUs (AMD EPYC).", "HSE06 single point (3 atoms, 6×6×6 k-mesh): 8 s on 16 vCPUs (AMD EPYC).", "HSE06 single point, 4 runs (cell with vacuum): from 5.0 min (15 atoms, 16 k-points) to 50 min (30 atoms, 16 k-points) on 16 vCPUs (AMD EPYC), summing to 99 min.", "HSE06 single point (48 atoms, 4 k-points, cell with vacuum): 31 min on 32 vCPUs (AMD EPYC).", "Together these used 56 vCPU-hours.", "These runs were for 6 cuts of its faces together."]}}